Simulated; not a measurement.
{"formula": "IrMoSe4", "space_group": "P1", "property": "orbital make-up of the electronic states", "method": {"name": "r²SCAN+rVV10, with Löwdin's projections of the states", "program": "our DFT code", "known_error": "In our tests on 61 crystals, our DFT code and VASP agreed within 0.05 eV on a centre and 1 point on a share nine times in ten, but another choice of orbitals often changes a share by 10 to 60% of itself, and typically moves a centre by 0.1 eV, or by 0.3 for an early metal's d and 0.7 for a metal's p."}, "notes": ["Our DFT code projects the states on free atoms' orbitals, made orthogonal by Löwdin's method, and our own script averages over energy, so counts and shares are approximate.", "A shell's centre is the mean energy of the middle 80% of its filled states, over all its element's atoms, and its marks are the means around their 10% and 90% points. Its count includes its share of the bonds, so a formally empty shell has one too.", "Energies are from the valence-band top, and states are counted down to −12 eV, or −17 for Mo 4d and Se 4p. A shell may have gaps between its marks, so its centre is a mean and needn't be a level. Weight in a distant band can pull a mark far out, and the centre too.", "The shares of the highest filled and the lowest empty state are means over any states that are degenerate with them. Those within 0.3 eV can differ, since a flatter band nearby can outweigh that state.", "The rest of the states lies in shells that aren't named, such as most elements' outer s, or in no orbital, as between the atoms. Most metals' empty p shells aren't projected on, so their neighbours' counts and shares take in part of that weight.", "These states are calculated without spin–orbit coupling, which would split Ir 5d and Se 4p.", "The remaining notes are on the crystal's structure and ground state.", "With spin–orbit coupling a gap in r²SCAN+rVV10 is usually too narrow, so it needn't be nearer the real one than the gap without."], "caution": "The crystal's structure or ground state is in some doubt; see the notes after the results.", "values": {"filled_shells": {"Ir 5d": {"electrons_per_atom": 7.6, "centre_eV": -3.54, "lower_mark_eV": -5.7, "upper_mark_eV": -1.1}, "Mo 4d": {"electrons_per_atom": 5.1, "centre_eV": -2.94, "lower_mark_eV": null, "upper_mark_eV": -0.5}, "Se 4p": {"electrons_per_atom": 4.2, "centre_eV": -3.5, "lower_mark_eV": -6.0, "upper_mark_eV": -1.0}}, "shares_within_0.3_eV_of_the_valence_band_top_percent": {"Mo 4d": 47, "Se 4p": 42, "Ir 5d": 9, "the rest": 3}, "shares_within_0.3_eV_of_the_conduction_band_bottom_percent": {"Mo 4d": 40, "Se 4p": 36, "Ir 5d": 20, "the rest": 5}, "shares_of_the_highest_filled_state_percent": {"Se 4p": 74, "Mo 4d": 20, "Ir 5d": 3, "the rest": 3}, "shares_of_the_lowest_empty_state_percent": {"Mo 4d": 39, "Se 4p": 39, "Ir 5d": 17, "the rest": 5}}, "structure": {"cell": {"a": 5.898, "b": 6.656, "c": 6.965, "alpha": 74.71, "beta": 90, "gamma": 78.08}, "sites": [["Ir", "1a", 0, 0, 0], ["Ir", "1a", 0.0066, 0.9963, 0.5011], ["Mo", "1a", 0.4076, 0.9903, 0.7809], ["Mo", "1a", 0.4076, 0.9905, 0.2242], ["Se", "1a", 0.0617, 0.2664, 0.1824], ["Se", "1a", 0.0633, 0.2671, 0.6833], ["Se", "1a", 0.3468, 0.7027, 0.0755], ["Se", "1a", 0.3778, 0.7341, 0.567], ["Se", "1a", 0.5797, 0.1956, 0.4508], ["Se", "1a", 0.5926, 0.2189, 0.9447], ["Se", "1a", 0.8522, 0.7904, 0.3016], ["Se", "1a", 0.8526, 0.79, 0.8043]], "relaxed_in": "r²SCAN+rVV10", "starting_structure": "a calculated one from the Alexandria database"}, "ground_state": {"method": "r²SCAN+rVV10", "program": "our DFT code", "energy_above_hull_meV_per_atom": 78, "magnetic_order": "none"}, "notes_on_the_results": {"notes": ["Part of Mo 4d lies far down, among the s bands, which pull its lower mark down to −7.6 eV, so that isn't given as a value.", "The remaining notes are on the crystal's structure and ground state.", "The crystal's relaxation began in space group Cm with 6 atoms in the primitive cell, and didn't keep that symmetry.", "At its size, the gap in r²SCAN+rVV10 is typically 20 to 40% too narrow, by our tests, and can be under half the real one."]}, "run_times": {"this_property": ["Our DFT code, r²SCAN+rVV10 single point with density of states (12 atoms, 5×5×5 k-mesh, 810-point k-mesh for the density of states): 2.4 min on 16 vCPUs (Intel Xeon)."]}}